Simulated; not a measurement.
{"formula": "CaAl6", "space_group": "P4/nbm", "property": "Bader charges", "method": {"name": "r²SCAN, with Bader's analysis of the density", "program": "our DFT code", "known_error": "In our tests on over 100 crystals, our DFT code's and VASP's mean charges of an element differed by 0.01 e in the median, and by about 0.3 e at most, in perchlorates, where our DFT code's match a calculation with all the electrons."}, "notes": ["Sites are numbered by element in the order of the structure's list, and are given only where an element's atoms differ by 0.05 e or more.", "A Bader charge is not an oxidation state: in a salt it's usually smaller, and in an alloy it also counts how the atoms share the space.", "Our own script averages the atoms' charges, and gives any maximum of the density on a bond between two like atoms of a non-metal or metalloid to those atoms.", "Electrons between the atoms, as in an electride, count as an atom's unless the density has a maximum there."], "structure": {"origin_choice": 2, "cell": {"a": 5.901, "c": 8}, "sites": [["Ca", "2c", 0.75, 0.25, 0], ["Al", "4g", 0.25, 0.25, 0.1625], ["Al", "8m", 0.0735, 0.9265, 0.3569]], "relaxed_in": "r²SCAN", "starting_structure": "a calculated one from the Alexandria database"}, "values": {"mean_charges_e": {"Ca": 1.31, "Al": -0.22}, "charges_of_unlike_sites_e": {"Al1": -0.66, "Al2": 0.0}, "mean_basin_volumes_Å3": {"Ca": 14.3, "Al": 20.8}}, "ground_state": {"method": "r²SCAN", "program": "our DFT code", "energy_above_hull_meV_per_atom": 77, "magnetic_order": "none"}, "run_times": {"this_property": ["Our DFT code, r²SCAN single point with Bader charges (14 atoms, 360 k-points): 27 s on 4 vCPUs (Intel Xeon)."]}}